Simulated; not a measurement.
{"subject": "a clean grain boundary", "material": "Al (fcc)", "boundary": "Σ21 (4-21)[11-2] symmetric tilt boundary", "method": "Plane-wave PAW DFT in our DFT code, at 0 K, without vibrations or spin–orbit coupling. The cell is a periodic bicrystal of 60 atoms, with two equivalent boundaries about 13 Å apart. r²SCAN relaxed its atoms (to 0.01 eV/Å, from a shaken start in place of the program's test for saddles) and its third vector, with the other two held at r²SCAN's bulk lattice. The boundary's energy is the bicrystal's excess over the perfect crystal, on the same k-points in the plane. The work of separation is the energy to part one boundary into two faces in the same repeat, so it has no plastic work and no larger reconstruction. The faces are as the cut leaves them, and may keep part of the boundary. r²SCAN relaxed the faces on a coarser mesh, and their energy is on the bicrystal's. The values in PBEsol and RPBE are single points on r²SCAN's structures, scaled evenly to each method's own bulk volume. The bicrystal's mesh has 120 k-points, a Gaussian smearing of 0.15 eV is extrapolated to none, and the smooth cutoff's middle is 450 eV in r²SCAN, 450 eV in PBEsol and 450 eV in RPBE. The search for lower electronic states was on for these energies.", "search": "Potentials only proposed the structures. 860 trials, many with annealing, varied the grains' slide and the boundary's number of atoms, in repeats of up to 2 coincidence cells. Most ran on the learned potential NEP89, and the learned potential PET-MAD ranked the best. The first two searches, which were independent, ended on the same energy. r²SCAN relaxed 5 candidates, and this is the lowest that ended soundly, or the simplest within 0.003 J/m² plus 0.7% of it. The cut is the weakest that the potential found among 34 flat and wavy ones.", "lab_check": "This sort missed its lab check, of clean boundaries in metals. The median of three of our higher-energy boundaries stood for a polycrystal. The energies were measured hot, and ours are at 0 K. Works of separation are unchecked.", "our_tests": "These are of samples from all our crystals. Of 62 boundaries searched again, about three times as long and from other seeds, 4 fell by 3 to 5% in energy and no other by over 1%. In 30, grains 1.7 times as thick changed the energy by 1.3% on average (at most 6.5%), and the excess volume by 0.03 Å (10% of its mean). Relaxing 13 again, with no symmetry and the program's own tolerances and test for saddles, left 12 within 0.5%, while one grain of the other transformed. On six, VASP's r²SCAN was within 3% of our DFT code's in the work of separation, and in the energy within 4%, or 0.003 J/m² for a twin of 0.02.", "geometry": {"relation": "The upper grain is the lower one turned by 180° about the boundary's normal.", "disorientation_deg": 44.4, "lower_grain's_directions": {"x": "[11-2]", "y": "[132]"}, "r²SCAN_lattice_constants_A": [3.995, 3.995, 3.995], "in_series": ["symmetric tilt about [11-2], at 44.4° (the tilt angle, which is 0° on (1-10))"]}, "boundary_energy_J_m2": {"r²SCAN": 0.615, "PBEsol": 0.514, "RPBE": 0.456}, "work_of_separation_J_m2": {"r²SCAN": 1.66, "PBEsol": 1.82, "RPBE": 1.37}, "agreement": "The methods agree on the sign of the boundary's energy, and span 26% of r²SCAN's value. The methods agree on the sign of the work of separation, and span 27% of r²SCAN's value.", "r²SCAN_plain_faces": {"about": "r²SCAN relaxed the perfect crystal's slab, 14 Å thick or more and in its smallest repeat, at the flat cut on this plane that the potential found weakest. Where the grains' planes differ, it's the mean of their two slabs. The work to those faces is the work of that cleaving less the boundary's energy.", "work_of_cleaving_the_perfect_crystal_J_m2": 2.25, "work_of_separation_to_those_faces_J_m2": 1.64}, "r²SCAN_form": {"about": "A bond joins atoms within 3.41 Å. An atom is disturbed if its nearest shells, of twelve or more atoms, lie, as a root mean square, over a tenth of the shortest bond from their places in either grain. A hole's radius is the distance from its middle to the nearest nucleus. Counts are for one boundary.", "excess_volume_A3_per_A2": 0.39, "repeat_in_coincidence_cells": 1, "repeat's_area_A2": 36.6, "the_boundary's_plane_is": "a mirror", "disturbed_atoms_per_nm2": 24.6, "net_bonds_missing_per_nm2": 8.2, "bonds_cut_in_separation_per_nm2": 46.5, "shortest_distances_A": {"bicrystal": {"Al–Al": 2.57}, "bulk": {"Al–Al": 2.82}}, "roomiest_hole's_radius_A": {"bicrystal": 2.3, "bulk": 2.0}}, "r²SCAN_sites": {"about": "The 10 most disturbed of the boundary's unlike sites, and then the bulk's.", "columns": ["element", "height_over_the_boundary_A", "in_each_repeat", "bonds", "shortest_bond_A", "mean_bond_A", "voronoi_volume_A3"], "rows": [["Al", 0.0, 1, 10, 2.68, 2.76, 16.2], ["Al", 0.0, 1, 14, 2.79, 3.1, 19.8], ["Al", 0.0, 1, 12, 2.79, 2.9, 17.6], ["Al", 1.39, 2, 11, 2.75, 2.85, 17.1], ["Al", 1.29, 2, 11, 2.57, 2.79, 15.8], ["Al", 1.91, 2, 11, 2.68, 2.87, 17.4], ["Al", 3.24, 2, 12, 2.68, 2.87, 16.4], ["Al", 2.66, 2, 12, 2.75, 2.88, 16.8], ["Al", 2.44, 2, 12, 2.69, 2.82, 15.8], ["Al", 3.73, 2, 12, 2.7, 2.82, 15.8], ["Al", "bulk", null, 12, 2.82, 2.82, 15.9]]}, "r²SCAN_other_forms": [{"repeat_in_coincidence_cells": 1, "boundary_energy_J_m2": 0.65, "excess_volume_A3_per_A2": 0.41}, {"repeat_in_coincidence_cells": 2, "boundary_energy_J_m2": 0.658, "excess_volume_A3_per_A2": 0.38}], "r²SCAN_structure": {"about": "The relaxed bicrystal, in Cartesian Å. One boundary lies at z = 13.47, and the other at about 0.", "cell": [[4.892, 0.0, 0.0], [0.0, 7.473, 0.0], [0.0, 0.0, 26.932]], "atoms": ["Al 1.67 5.36 0.00", "Al 2.48 2.70 0.00", "Al 3.48 0.01 0.00", "Al 4.10 4.84 1.29", "Al 0.03 2.15 1.39", "Al 0.79 7.03 1.91", "Al 1.65 4.22 2.44", "Al 2.49 1.58 2.66", "Al 3.23 6.46 3.24", "Al 4.09 3.70 3.73", "Al 0.01 1.08 4.10", "Al 0.81 5.88 4.53", "Al 1.64 3.18 5.00", "Al 2.44 0.55 5.42", "Al 3.26 5.35 5.84", "Al 4.08 2.66 6.32", "Al 0.00 0.00 6.73", "Al 0.82 4.81 7.14", "Al 1.63 2.13 7.62", "Al 2.45 6.93 8.05", "Al 3.25 4.29 8.47", "Al 4.09 1.59 8.93", "Al 4.89 6.39 9.37", "Al 0.81 3.78 9.73", "Al 1.66 1.02 10.23", "Al 2.40 5.89 10.80", "Al 3.24 3.25 11.03", "Al 4.10 0.45 11.56", "Al 4.86 5.33 12.08", "Al 0.79 2.64 12.18", "Al 3.22 2.11 13.47", "Al 2.41 4.78 13.47", "Al 1.41 7.47 13.47", "Al 0.79 2.64 14.75", "Al 4.86 5.33 14.85", "Al 4.10 0.45 15.37", "Al 3.24 3.25 15.90", "Al 2.40 5.89 16.13", "Al 1.66 1.02 16.70", "Al 0.81 3.78 17.20", "Al 4.89 6.39 17.56", "Al 4.09 1.59 18.00", "Al 3.25 4.29 18.47", "Al 2.45 6.93 18.89", "Al 1.63 2.13 19.31", "Al 0.82 4.81 19.79", "Al 0.00 0.00 20.20", "Al 4.08 2.66 20.61", "Al 3.26 5.35 21.09", "Al 2.44 0.55 21.51", "Al 1.64 3.18 21.93", "Al 0.81 5.88 22.40", "Al 0.01 1.08 22.84", "Al 4.09 3.70 23.20", "Al 3.23 6.46 23.69", "Al 2.49 1.58 24.27", "Al 1.65 4.22 24.50", "Al 0.79 7.03 25.02", "Al 0.03 2.15 25.55", "Al 4.10 4.84 25.65"]}, "run_times": ["search for the boundary's low forms, on the learned potential NEP89 (in LAMMPS) and the learned potential PET-MAD, 2 runs: 358 to 424 s each on 16 vCPUs (AMD EPYC).", "r²SCAN relaxation of the bulk, in our DFT code (1 atoms): 8 s on 16 vCPUs (AMD EPYC).", "r²SCAN relaxation of one form of the boundary, with single points of it and of the perfect crystal, in our DFT code, 5 runs (60 to 126 atoms): 125 to 312 s each on 16 vCPUs (AMD EPYC 9755, Intel Xeon, Intel Xeon 6975P-C).", "r²SCAN single points of the bicrystal and the perfect crystal, in our DFT code, 2 runs (60 to 64 atoms): 178 to 226 s each on 16 vCPUs (Intel Xeon, Intel Xeon Platinum 8488C).", "search for the weakest cut, on the learned potential PET-MAD (60 atoms): 71 s on 16 vCPUs (AMD EPYC).", "r²SCAN relaxation and single point of the cleaved cell, in our DFT code, 2 runs (33 to 60 atoms): 80 to 374 s each on 16 vCPUs (Intel Xeon, Intel Xeon 6975P-C).", "PBEsol relaxation of the bulk, in our DFT code (1 atoms): 8 s on 16 vCPUs (AMD EPYC).", "PBEsol single points of the bicrystal and the perfect crystal, in our DFT code (31 atoms): 113 s on 16 vCPUs (Intel Xeon 6975P-C).", "PBEsol single point of the cleaved cell, in our DFT code (60 atoms): 204 s on 16 vCPUs (Intel Xeon).", "RPBE relaxation of the bulk, in our DFT code (1 atoms): 9 s on 16 vCPUs (AMD EPYC).", "RPBE single points of the bicrystal and the perfect crystal, in our DFT code (60 atoms): 80 s on 16 vCPUs (AMD EPYC).", "RPBE single point of the cleaved cell, in our DFT code (60 atoms): 139 s on 16 vCPUs (Intel Xeon 6975P-C).", "r²SCAN single points of the bicrystal and the perfect crystal, in our DFT code (126 atoms): 184 s on 32 vCPUs (AMD EPYC 9755).", "search for the perfect crystal's weakest flat cut, on the learned potential PET-MAD (33 atoms): 25 s on 8 vCPUs (AMD EPYC)."]}